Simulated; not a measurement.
{"material": "amorphous Al₂₉Hf₂₇Sr₂₇Si₁₇ oxynitride with 19% N", "family": "amorphous high-κ oxides", "design": {"base": "Hf", "second": "Al", "second_percent": 29, "third": "Sr", "third_percent": 27, "fourth": "Si", "fourth_percent": 17, "nitrogen": 19}, "nominal_atomic_percent": {"Al": 11.85, "Hf": 11.03, "N": 11.24, "O": 47.9, "Si": 6.95, "Sr": 11.03}, "method": "One cell of this glass, which learned potentials quenched from the melt and DFT then relaxed. One cell's values scatter about the glass's. Springs kept the hot anions from pairing. So fast a quench leaves more disorder than a real glass has, and the composition may really crystallise or unmix. VASP then calculated the cells in r²SCAN+rVV10 at one k-point, without spin. A cell counts as relaxed if no force is over 0.15 eV/Å. A learned potential proposes how the ions follow a strain or a field, and directions in which it slides are pinned. That can leave one cell's modulus a fifth too high. The moduli are Voigt's averages, an upper bound. Neighbours are counted within 1.32 times the cation's usual distance to its three nearest anions, and their means are over the cations. The mean bond length averages each kind of bond's median. The formation energy is from the elements' crystals and molecules, whose runs had their own cutoff and k-meshes, with no correction. The electrons' responses are plain r²SCAN's. The spectrum is of independent electrons on a finer mesh, with the empty bands raised by HSE06's shift. Tauc's line is fitted where α is 30,000 to 200,000 per cm, and no gap is given where it ends well below the cells' lowest transitions. The index is at 633 nm, from ε∞ in a finite field, with that spectrum's dispersion.", "check_against_measurements": {"summary": "Against measurements on dense films and bulk glasses of oxides and oxynitrides, this method's mean error, and its root-mean-square error in a change, were: density 1% low and 5% (45 cases); Young's modulus 18% low and 21% (29 cases); index 1% high and 3% (34 cases); dielectric constant κ 3% low and 37% (76 cases); Tauc gap 13% low and 23% (31 cases, and 1 with no value). Over amorphous materials of all sorts, they were 1% high and 2% for 50 bond lengths, and 1% high and 13% for 53 coordination numbers. No formation energy or thermal conductivity was compared.", "properties": {"density": {"bar": "met", "least_change_taken_as_resolved": "12%"}, "Young's modulus": {"bar": "missed, with an error in a change of 21% (23% among films), against a bar of 11% and 64% for predicting no change", "least_change_taken_as_resolved": "26%"}, "refractive index": {"bar": "missed, with an error in a change of 4.1% among films, against a bar of 3.5% and 19% for predicting no change", "least_change_taken_as_resolved": "7%"}, "dielectric constant κ": {"bar": "missed, with an error in a change of 37% (45% among films), against a bar of 15% and 90% for predicting no change", "least_change_taken_as_resolved": "57%"}, "Tauc gap": {"bar": "missed, with an error in a change of 23%, against a bar of 9% and 39% for predicting no change", "least_change_taken_as_resolved": "26%"}, "mean bond length": {"bar": "missed, with an error in a change of 2.7% among films, against a bar of 2% and 22% for predicting no change", "least_change_taken_as_resolved": "4%"}, "mean coordination number": {"bar": "missed, with an error in a change of 13% (15% among films), against a bar of 10% and 69% for predicting no change", "least_change_taken_as_resolved": "17%"}}}, "atoms_in_the_cell": {"Al": 12, "Hf": 11, "N": 12, "O": 49, "Si": 8, "Sr": 11}, "density_g_per_cm3": 5.078, "youngs_modulus_gpa": 97.457, "mean_coordination": 5.143, "mean_bond_length_angstrom": 2.132, "formation_energy_ev_per_atom": -2.942, "static_dielectric_constant": 11.679, "refractive_index": 1.856, "tauc_gap_ev": 4.414, "bulk_modulus_gpa": 80.885, "shear_modulus_gpa": 37.507, "electronic_dielectric_constant": 3.341, "hse06_gap_between_levels_at_gamma_ev": 4.074, "failures": [], "structure_from_the_learned_potential": {"cubic_cell_side_angstrom": 11.341, "positions_angstrom": {"Al": [[5.093, 7.745, 4.173], [2.109, 10.805, 8.757], [2.596, 4.178, 9.065], [4.16, 3.485, 6.189], [6.122, 0.893, 6.639], [9.75, 2.535, 1.426], [4.325, 4.241, 3.303], [9.271, 7.0, 1.329], [6.592, 2.833, 1.55], [9.642, 4.617, 5.769], [0.105, 8.961, 7.438], [2.594, 11.172, 0.472]], "Hf": [[7.226, 5.628, 10.624], [2.86, 6.508, 2.741], [9.035, 0.486, 10.43], [0.042, 2.314, 7.705], [2.407, 0.928, 6.148], [6.937, 9.619, 5.689], [4.195, 5.113, 11.28], [8.644, 6.903, 7.612], [2.719, 9.008, 5.017], [9.86, 8.466, 10.02], [8.387, 2.877, 8.564]], "N": [[6.791, 8.235, 4.01], [5.246, 9.788, 0.938], [10.033, 3.874, 7.396], [8.266, 7.277, 9.729], [3.741, 8.574, 3.177], [4.675, 8.683, 5.868], [5.392, 6.227, 10.076], [3.315, 4.696, 1.854], [9.751, 1.176, 8.423], [0.801, 2.046, 5.836], [6.856, 2.533, 7.178], [10.523, 7.623, 8.296]], "O": [[8.56, 4.314, 9.926], [7.365, 10.527, 2.519], [2.57, 9.486, 0.925], [3.481, 1.161, 1.134], [7.472, 1.62, 9.868], [11.037, 3.756, 1.797], [0.969, 9.51, 8.901], [5.979, 4.009, 0.334], [9.558, 6.389, 5.846], [1.02, 3.462, 9.061], [10.746, 4.323, 4.398], [10.449, 10.34, 6.847], [3.246, 4.374, 7.424], [3.338, 3.614, 4.639], [6.247, 1.099, 1.253], [0.944, 8.713, 5.926], [8.046, 4.102, 5.206], [11.263, 10.095, 2.802], [5.516, 4.541, 5.893], [7.302, 8.26, 7.165], [3.105, 11.058, 10.117], [2.974, 10.332, 7.175], [7.698, 6.322, 1.049], [8.731, 9.725, 4.548], [9.995, 2.075, 11.109], [8.986, 8.449, 2.236], [5.577, 10.712, 7.635], [8.953, 10.143, 9.039], [2.407, 5.644, 10.046], [3.624, 3.403, 10.252], [6.036, 0.003, 5.108], [5.674, 3.195, 3.024], [0.893, 5.936, 2.919], [10.215, 10.364, 0.174], [2.512, 6.921, 4.742], [10.133, 0.961, 2.165], [1.636, 0.95, 8.063], [10.513, 7.175, 0.103], [7.507, 10.625, 11.195], [4.293, 1.741, 6.44], [4.278, 8.57, 8.581], [7.372, 5.201, 7.532], [7.968, 11.223, 6.743], [8.24, 3.198, 1.93], [3.749, 7.274, 0.952], [2.599, 11.016, 4.601], [9.725, 5.959, 2.679], [4.823, 6.019, 3.644], [0.966, 0.389, 0.82]], "Si": [[3.975, 8.878, 1.511], [9.267, 11.052, 7.691], [7.931, 9.165, 3.198], [11.002, 11.013, 1.503], [6.557, 10.807, 1.14], [4.435, 9.569, 7.335], [6.961, 4.027, 6.414], [10.952, 4.935, 2.907]], "Sr": [[7.328, 5.356, 3.254], [2.503, 8.02, 10.219], [10.678, 8.018, 4.127], [1.454, 4.848, 5.603], [5.036, 6.393, 7.629], [4.602, 0.782, 3.272], [1.779, 2.793, 0.72], [10.359, 0.356, 4.521], [5.005, 1.448, 10.39], [6.351, 8.914, 9.872], [10.831, 5.224, 9.732]]}}, "structure_relaxed_by_dft": {"cubic_cell_side_angstrom": 11.313, "positions_angstrom": {"Al": [[5.058, 7.758, 4.152], [2.094, 10.778, 8.736], [2.639, 4.144, 9.071], [4.234, 3.455, 6.209], [6.125, 0.838, 6.626], [9.747, 2.441, 1.491], [4.297, 4.249, 3.336], [9.252, 6.992, 1.325], [6.594, 2.836, 1.601], [9.66, 4.663, 5.741], [0.061, 9.001, 7.416], [2.589, 11.119, 0.444]], "Hf": [[7.22, 5.649, 10.65], [2.798, 6.505, 2.669], [8.986, 0.537, 10.392], [0.031, 2.343, 7.698], [2.407, 0.956, 6.164], [6.909, 9.562, 5.689], [4.206, 5.118, 11.281], [8.618, 6.853, 7.618], [2.655, 9.021, 4.958], [9.827, 8.492, 9.997], [8.343, 2.987, 8.551]], "N": [[6.766, 8.219, 3.988], [5.24, 9.78, 0.941], [10.079, 3.98, 7.4], [8.231, 7.304, 9.707], [3.714, 8.576, 3.157], [4.59, 8.625, 5.836], [5.397, 6.209, 10.035], [3.29, 4.663, 1.87], [9.66, 1.253, 8.387], [0.819, 2.106, 5.842], [6.849, 2.49, 7.124], [10.48, 7.625, 8.248]], "O": [[8.613, 4.377, 9.96], [7.432, 10.47, 2.472], [2.571, 9.432, 0.887], [3.451, 1.139, 1.129], [7.457, 1.756, 9.887], [11.051, 3.615, 1.877], [0.929, 9.509, 8.899], [6.003, 4.055, 0.416], [9.432, 6.424, 5.789], [1.059, 3.433, 9.074], [10.843, 4.495, 4.409], [10.405, 10.406, 6.854], [3.316, 4.352, 7.444], [3.366, 3.559, 4.68], [6.223, 1.108, 1.314], [0.875, 8.841, 5.884], [8.093, 4.073, 5.165], [0.032, 9.946, 2.708], [5.56, 4.543, 5.838], [7.202, 8.151, 7.145], [3.129, 11.028, 10.069], [2.938, 10.319, 7.146], [7.619, 6.434, 1.081], [8.726, 9.689, 4.589], [10.014, 2.044, 11.126], [9.051, 8.391, 2.316], [5.54, 10.618, 7.616], [8.913, 10.163, 9.012], [2.405, 5.603, 10.054], [3.678, 3.381, 10.252], [5.959, 11.264, 5.091], [5.672, 3.226, 3.062], [0.84, 5.97, 2.591], [10.133, 10.294, 0.141], [2.202, 6.982, 4.609], [10.13, 0.844, 2.182], [1.59, 0.943, 8.056], [10.49, 7.183, 0.094], [7.425, 10.684, 11.112], [4.305, 1.711, 6.476], [4.187, 8.504, 8.546], [7.421, 5.062, 7.552], [7.872, 11.183, 6.753], [8.25, 3.155, 1.953], [3.769, 7.241, 0.926], [2.486, 11.042, 4.586], [9.645, 5.831, 2.588], [4.707, 6.036, 3.703], [0.944, 0.329, 0.725]], "Si": [[3.98, 8.854, 1.497], [9.197, 11.089, 7.672], [7.962, 9.132, 3.223], [10.984, 10.901, 1.45], [6.552, 10.792, 1.154], [4.37, 9.506, 7.3], [6.986, 3.967, 6.348], [10.948, 4.913, 2.836]], "Sr": [[7.284, 5.389, 3.267], [2.43, 7.975, 10.196], [10.757, 7.843, 4.103], [1.522, 4.802, 5.668], [5.071, 6.367, 7.608], [4.544, 0.816, 3.273], [1.749, 2.759, 0.65], [10.629, 0.153, 4.503], [5.024, 1.409, 10.391], [6.289, 8.909, 9.823], [10.871, 5.23, 9.755]]}}, "run_times": ["melt and quench on the learned potential PET-MAD-S 1.6 (with VASP's single points, to correct its pressure), 6 runs (98 to 103 atoms): 6,196 to 9,112 s each on 4 vCPUs (AMD EPYC).", "r²SCAN+rVV10 relaxation in VASP, 6 runs (98 to 103 atoms): 316 to 1,858 s each on 16 vCPUs (AMD EPYC, Intel Xeon).", "r²SCAN response to a field in VASP, 4 runs (98 to 103 atoms): 1,128 to 1,622 s each on 16 vCPUs (AMD EPYC, Intel Xeon).", "r²SCAN+rVV10 force constants in VASP, 4 runs (98 to 103 atoms): 530 to 865 s each on 16 vCPUs (AMD EPYC, Intel Xeon).", "r²SCAN+rVV10 elastic constants in VASP, 6 runs (98 to 103 atoms): 938 to 2,580 s each on 16 vCPUs (AMD EPYC, Intel Xeon).", "HSE06 levels in VASP, 4 runs (98 to 103 atoms): 199 to 314 s each on 16 vCPUs (AMD EPYC, Intel Xeon).", "r²SCAN optical spectrum in VASP, 4 runs (98 to 103 atoms): 519 to 865 s each on 16 vCPUs (AMD EPYC, Intel Xeon)."]}